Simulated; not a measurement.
{"formula": "KPd2Se3", "space_group": "R-3m", "property": "electric field gradients and quadrupole couplings", "method": {"name": "r²SCAN+rVV10", "program": "dft", "known_error": "In our tests on 74 crystals, 83 quadrupole couplings of various elements lay typically 10% from the measured ones, and within 25% four times in five, though small ones can be far off."}, "notes": ["The gradients are for atoms at rest. Vzz is the tensor's principal value of largest size. A coupling is the size of eQVzz/h, for the isotope's tabulated quadrupole moment Q (Stone, IAEA, INDC(NDS)-0833, 2021). A site's number counts its element's sites in the structure's order."], "caution": "Some of these results are doubtful; see the notes after them.", "values": {"sites": {"K": {"Vzz_1e21_V_per_m2": -1.29, "asymmetry": 0.0, "Vzz_axis": "along c", "isotope": "39K", "quadrupole_coupling_size_MHz": 1.88, "highest_NQR_line_MHz": 0.939}, "Pd1": {"Vzz_1e21_V_per_m2": null}, "Pd2": {"Vzz_1e21_V_per_m2": null}, "Se": {"Vzz_1e21_V_per_m2": -7.52, "asymmetry": 0.57}}}, "structure": {"cell": {"a": 7.286, "c": 19.276}, "sites": [["K", "6c", 0, 0, 0.2005], ["Pd", "3a", 0, 0, 0], ["Pd", "9e", 0.5, 0, 0], ["Se", "18h", 0.1629, 0.8371, 0.5991]], "relaxed_in": "r²SCAN+rVV10", "starting_structure": "a calculated one, made by putting other elements into a structure from the Materials Project or the Crystallography Open Database and relaxing it with the learned potential PET-OMat"}, "ground_state": {"method": "r²SCAN+rVV10", "program": "dft", "energy_above_hull_meV_per_atom": 0, "magnetic_order": "none"}, "notes_on_the_results": {"notes": ["In 10²¹ V/m², Vzz comes out as +2.52 (asymmetry 0.00) at Pd1 and +0.96 (asymmetry 0.95) at Pd2. That isn't given as a value, since it's what is left of large parts that cancel, on which our codes have disagreed.", "Where the asymmetry is near 1, Vzz's sign and axis say little.", "The remaining notes are on the crystal's structure and ground state.", "At its size, the gap in r²SCAN+rVV10 is typically 20 to 40% too narrow, by our tests, and can be under half the real one."]}, "run_times": {"this_property": ["r²SCAN+rVV10 single point with electric field gradients (12 atoms, 5×5×5 k-mesh): 72 s on 4 vCPUs (Intel Xeon)."]}}